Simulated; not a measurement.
{"formula": "Nd(IO3)3", "space_group": "P2_1/c", "property": "point defect", "of": {"defect": "interstitial Nd"}, "method": {"name": "r²SCAN supercell at one k-point, searched from several starting structures in PBEsol, corrected for its size, and set against HSE06's band edges, with the 4f electrons of Nd held in the core, as many as Nd³⁺ has", "program": "VASP 6.6.1, with our DFT code for the band edges and the permittivity, and pydefect 0.10.1 for the correction", "known_error": "This sort of defect wasn't checked systematically, but donors' levels deeper than 0.1 eV were 0.4 eV from measured ones on average, and anion vacancies' 0.6 eV; any level at which the 4f shell of Nd gains or loses an electron is missing, and so is any charge that needs one; formation energies were 0.5 eV off for Schottky and Frenkel pairs, nearly all in halides, and a like calculation of neutral oxygen vacancies was 0.8 eV off."}, "notes": ["Charges from +3 to −3 were calculated, in a supercell of 104 atoms whose images lie 10.7 Å apart. There, at one mean-value k-point, away from Γ, VASP relaxed 18 defect structures with PBEsol, and then, with r²SCAN, the best at each charge that the defect held. A relaxation stops, often at its first step in the second functional, once it is predicted to gain under 4 meV more in the first or 8 meV in the second, and that gain is counted. One that runs out of steps may have up to 50 meV left. The size correction (after Kumagai and Oba) uses a static permittivity of 8.8 to 15.2 by axis.", "Each charge's spin was chosen at a k-point that splits degenerate levels, and in PBEsol unless another came close there, so a higher one may be the true one. Only its likeliest places were calculated, so a lower one may have been missed. Only the nearest neighbours are listed, so longer bonds may be left out.", "The remaining notes are on the crystal's structure and ground state.", "Nd is calculated as trivalent, with its 4f electrons held in the core, so their moment and levels are left out. Its PAW file is pslibrary's, regenerated with an added f projector that was set by agreement with VASP.", "The gap in r²SCAN is usually too narrow, but the 4f levels that are left out, above all Pr's and Tb's, can really lie inside a wide gap, and make the real one narrower still.", "The ground state's values with spin–orbit coupling are our DFT code's without it, plus the changes that VASP finds in r²SCAN, since our DFT code can't add it with our PAW files that hold 4f electrons in the core."], "caution": "Some of these results are doubtful; see the notes after them.", "structure": {"cell": {"a": 8.866, "b": 5.947, "c": 16.839, "beta": 114.56}, "sites": [["Nd", "4e", 0.1396, 0.2313, 0.0996], ["I", "4e", 0.0703, 0.1863, 0.3507], ["I", "4e", 0.3591, 0.6393, 0.5225], ["I", "4e", 0.4168, 0.5916, 0.801], ["O", "4e", 0.0609, 0.0528, 0.703], ["O", "4e", 0.0931, 0.0894, 0.458], ["O", "4e", 0.0952, 0.609, 0.67], ["O", "4e", 0.1349, 0.5975, 0.4911], ["O", "4e", 0.3338, 0.5892, 0.8829], ["O", "4e", 0.3428, 0.1834, 0.2548], ["O", "4e", 0.3595, 0.0859, 0.9471], ["O", "4e", 0.3702, 0.5003, 0.1329], ["O", "4e", 0.4028, 0.0304, 0.1194]], "relaxed_in": "r²SCAN", "starting_structure": "a calculated one from the Materials Project"}, "values": {"stable_charges": null, "transition_levels": null, "formation_energy_with_fermi_level_at_valence_band_top_eV": null, "formation_energy_with_fermi_level_in_mid_gap_eV": null}, "ground_state": {"method": "r²SCAN", "program": "our DFT code", "energy_above_hull_meV_per_atom": 0, "magnetic_order_without_4f_moments": "none"}, "notes_on_the_results": {"notes": ["The band edges are HSE06's, by our DFT code, 4.9 eV apart. Aligned by the mean electrostatic potential, HSE06's valence-band top lies 0.66 eV below r²SCAN's, and its conduction-band bottom 0.35 eV above r²SCAN's, whose gap is 3.90 eV with the supercell's settings. These values leave out spin–orbit coupling, which narrows the ground state's gap by 0.09 eV. The 4f electrons of Nd are held in the core, so any band edge, level or trapping that they would bring is left out. Unless it is said below, a deep level stays put while those edges move, so its depth changes by that edge's shift.", "The defect's levels aren't settled, since at a charge of 0 and −3 a run didn't finish or didn't settle.", "The study goes on without counting those runs of the defect, so none of the numbers below is settled. As the Fermi level rises through the gap, the defect's charge goes from +3 to 0, then −1, then −3. (+3/0) lies 2.47 eV above the valence-band top and 2.44 eV below the conduction-band bottom. It takes more than one electron at once (negative U), and there the charge +2 lies 0.45 eV higher and +1 lies 0.55 eV higher. (0/−1) lies 2.70 eV above the valence-band top and 2.21 eV below the conduction-band bottom. (−1/−3) lies 3.58 eV above the valence-band top and 1.33 eV below the conduction-band bottom. It takes more than one electron at once (negative U), and there the charge −2 lies 0.18 eV higher.", "At a charge of +3, it has 6 O at 2.29 to 2.59 Å, and one O atom has moved 0.7 Å towards it. At a charge of 0, with one unpaired electron and 85% of the atoms' spin on one I and two O, it has 6 O at 2.22 to 2.53 Å, and 2 I atoms have moved 1.1 Å away from it. At a charge of −1, it has 6 O at 2.30 to 2.59 Å, and 2 I atoms have moved 0.9 to 1.1 Å away from it. At a charge of −3, it has 6 O at 2.28 to 2.54 Å, and 2 O atoms have moved 1.0 to 1.2 Å off their sites.", "Formation energy, not settled: 5.30 eV with the Fermi level in mid-gap (−2.06 eV at the valence-band top and 0.47 eV at the conduction-band bottom), with a chemical potential, counted from the element at 0 K, of −9.66 eV for Nd, in equilibrium with I₂ gas at 1000 K and 1 bar and solid Nd₃IO₈ (structure by analogy). By these energies the crystal can't form from I₂ and O₂ at 1000 K and 1 bar (−1.06 eV for I and −1.10 eV for O), so the growth that needs the least of those gases is taken, whether or not it is the best. Where the energy is below zero, the defect would form until it had moved the Fermi level. The competing phases have Nd only as trivalent, so a real phase with another valence could raise the defect's least cost.", "At a charge of −1 the defect can capture a hole from the valence-band top, which frees 2.70 eV. Its luminescence isn't settled, since its levels aren't, so these numbers are only for information. The atoms then move, by 9.5 amu^½ Å in mass-weighted distance, and give 1.21 eV to phonons, so the emission peaks at 1.49 eV. Of that relaxation, 0.22 eV is the correction for the cell's size, mostly for the ions' polarisation beyond it. The motion and its forces are only those within the cell. By the forces that set off that motion, the phonons' mean energy is 35 meV, and so the Huang–Rhys factor is 35. That makes the band 0.48 eV wide at half its height in the cold, and 0.63 eV at 300 K. The two states' parabolas cross 0.46 eV up, which is the classical barrier to capture without light. Any error in HSE06's gap passes into these energies.", "At a charge of 0 and −3 at least one starting structure didn't settle, or rearranged the whole cell, and is left out."]}, "run_times": {"this_property": ["Our DFT code, r²SCAN single point (52 atoms, 12 k-points): 10 s on 16 vCPUs (AMD EPYC).", "Our DFT code, HSE06 single point with band energies (52 atoms, 8 k-points, bands at 2 k-points): 5.0 min on 32 vCPUs (Intel Xeon).", "Our DFT code, r²SCAN single point with band energies (52 atoms, 30 k-points, bands at 4 k-points): 18 s on 16 vCPUs (Intel Xeon).", "Our DFT code, r²SCAN DFPT Γ-point phonons, permittivity and Born charges with their ground state (52 atoms, 12 k-points, 48-point k-mesh for the field's response in a reduced basis): 86 min on 16 vCPUs (AMD EPYC).", "pydefect, finite-size charge corrections, 21 runs: 2 to 4 s each on 4 vCPUs, summing to 57 s.", "Its runs, timed or not, include those on the perfect crystal, and any on an element, but not those behind its hull of competing phases."]}}